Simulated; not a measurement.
{"formula": "MoNi5Rh6", "space_group": "Cmmm", "property": "relaxed structure and formation energy", "method": {"name": "r²SCAN", "program": "dft", "known_error": "On magnetic metals in our tests, it missed measured formation enthalpies by 0.08 eV per atom and volumes by 2% on average. Its competing phases and elements may have used any of our builds. Put on one zero, their energies agreed within 0.13 meV per atom in nine of ten, but about one magnetic run in fifty ended in another state."}, "notes": ["A learned potential took the relaxation's first steps, and DFT finished it. No distortion of lower symmetry was looked for, except any that an order of spins or orbitals brings, so the crystal may be unstable against one.", "The hull is built from a list of measured and predicted phases of these elements, in the same method. Most of those were relaxed by a learned potential and then loosely by DFT, which in a few left the potential's cell as it was.", "In our tests the cohesive energies of 22 transition metals missed by 0.4 eV per atom on average, and a compound carries its elements' errors in proportion.", "The states at the Fermi level are averaged over about 0.1 eV.", "A label such as Ni1 counts that element's sites, in the structure's order.", "The formation energy is relative to bcc Mo, ferromagnetic fcc Ni and fcc Rh.", "Our list of phases has no other structure of this formula, so none was compared.", "r²SCAN can give a metal moments that are too large, or that the real one lacks, and can choose the wrong order."], "values": {"formation_energy_eV_per_atom": -0.041, "energy_above_hull_meV_per_atom": 55, "cohesive_energy_eV_per_atom": 5.17, "band_gap_eV": 0.0, "states_at_fermi_level_per_eV_per_atom": 0.86, "unenhanced_sommerfeld_coefficient_mJ_per_K2_per_mol_of_atoms": 2.02, "density_g_per_cm3": 10.97, "volume_Å3_per_atom": 12.7, "magnetic_order": "ferromagnetic", "kind_of_order_is_decided_in_this_method": true, "net_moment_μB_per_formula_unit": 6.42, "dimensions_of_bonding": 3, "is_polar": false, "nearest_neighbours_Å": {"Ni–Rh": 2.57, "Mo–Rh": 2.61}, "neighbours": {"Mo": "8 Rh (4 at 2.61 and 4 at 2.62 Å) and 4 Ni at 2.65 Å [cuboctahedron]", "Ni1": "8 Rh (4 at 2.60 and 4 at 2.61 Å) and 4 Ni at 2.63 Å [cuboctahedron]", "Ni2": "8 Rh (2 at 2.59, 2 at 2.60 and 4 at 2.61 Å), 2 Ni at 2.65 Å and 2 Mo at 2.65 Å [cuboctahedron]", "Ni3": "8 Rh (2 at 2.57, 4 at 2.60 and 2 at 2.61 Å) and 4 Ni (2 at 2.63 and 2 at 2.71 Å) [cuboctahedron]", "Rh1": "6 Ni (2 at 2.57 and 4 at 2.60 Å), 2 Mo at 2.61 Å and 4 Rh at 2.67 Å [cuboctahedron]", "Rh2": "7 Ni (1 at 2.59, 2 at 2.60 and 4 at 2.61 Å), 1 Mo at 2.62 Å and 4 Rh (2 at 2.62 and 2 at 2.67 Å) [cuboctahedron]"}, "shortest_distances_of_other_pairs_Å": {"Mo–Mo": 3.76}, "lowest_mixture_of_other_formulas": [{"formula": "MoRh8", "space_group": "I4/mmm", "share_of_atoms": 0.45, "formation_energy_eV_per_atom": -0.137, "structure_is_from": "OQMD"}, {"formula": "Ni", "share_of_atoms": 0.417}, {"formula": "MoRh3", "space_group": "P6_3/mmc", "share_of_atoms": 0.133, "formation_energy_eV_per_atom": -0.262, "structure_is_from": "the Materials Project"}], "energy_above_that_mixture_meV_per_atom": 55}, "structure": {"cell": {"a": 3.76, "b": 11.244, "c": 7.209}, "sites": [["Mo", "2a", 0, 0, 0], ["Ni", "2d", 0, 0, 0.5], ["Ni", "4i", 0, 0.3333, 0], ["Ni", "4j", 0, 0.3369, 0.5], ["Rh", "4l", 0, 0.5, 0.2508], ["Rh", "8n", 0, 0.1687, 0.251]], "relaxed_in": "r²SCAN", "before_relaxation": {"source": "a calculated one from the Alexandria database", "space_group": "Cmmm", "cell": {"a": 3.791, "b": 11.372, "c": 7.286}, "sites": [["Mo", "2a", 0, 0, 0], ["Ni", "2d", 0, 0, 0.5], ["Ni", "4i", 0, 0.3348, 0], ["Ni", "4j", 0, 0.3373, 0.5], ["Rh", "4l", 0, 0.5, 0.2509], ["Rh", "8n", 0, 0.1682, 0.2517]]}}, "run_times": {"relaxation_and_ground_state": ["The learned potential PET-OMat, first guess at the structure, which DFT may not use (12 atoms): 8 s on 4 vCPUs (AMD EPYC).", "r²SCAN single point, 3 runs (12 atoms): from 20 s (288 k-points, light settings) to 47 s (600 k-points) on 4 vCPUs (Intel Xeon), summing to 88 s.", "r²SCAN single point, 13 runs (12 atoms, spin-polarised): from 11 s (288 k-points, light settings) to 33 s (600 k-points) on 16 vCPUs (Intel Xeon), summing to 4.6 min.", "r²SCAN relaxation, 2 runs (12 atoms, 240 k-points): 18 s (6 steps) and 50 s (spin-polarised, 5 steps) on 16 vCPUs (Intel Xeon).", "r²SCAN single point with band energies (12 atoms, 600 k-points, bands at 235 k-points, spin-polarised): 40 s on 16 vCPUs (Intel Xeon).", "Together these used 1.8 vCPU-hours."]}}